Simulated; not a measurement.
{"formula": "Y2RuZn16", "space_group": "R3m", "property": "orbital make-up of the electronic states", "method": {"name": "r²SCAN, with Löwdin's projections of the states", "program": "our DFT code", "known_error": "In our tests on 61 crystals, our DFT code and VASP agreed within 0.05 eV on a centre and 1 point on a share nine times in ten, but another choice of orbitals often changes a share by 10 to 60% of itself, and typically moves a centre by 0.1 eV, or by 0.3 for an early metal's d and 0.7 for a metal's p."}, "notes": ["Our DFT code projects the states on free atoms' orbitals, made orthogonal by Löwdin's method, and our own script averages over energy, so counts and shares are approximate.", "A shell's centre is the mean energy of the middle 80% of its filled states, over all its element's atoms, and its marks are the means around their 10% and 90% points. Its count includes its share of the bonds, so a formally empty shell has one too.", "In our tests against measurement (in arXiv:1505.05245 and arXiv:2007.11150), r²SCAN put the d states of Zn and Cd 1.6 to 3.2 eV too high.", "Energies are from the Fermi level, and states are counted down to −12 eV, or −17 for Y 4d and Zn 3d. A shell may have gaps between its marks, so its centre is a mean and needn't be a level. Weight in a distant band can pull a mark far out, and the centre too.", "Densities of states are of both spins, and are converged to about 5%, except beside narrow peaks and in dips. Those at the Fermi level are averaged over about 0.1 eV, so beside a steep edge they take in its tail.", "The d shell of Y is wide enough to take in part of the neighbours' states, so its weight in the filled states and at the Fermi level can be too high."], "caution": "Some of these results are doubtful; see the notes after them.", "values": {"filled_shells": {"Y 4d": {"electrons_per_atom": 2.9, "centre_eV": -2.13, "lower_mark_eV": -6.7, "upper_mark_eV": -0.3}, "Ru 4d": {"electrons_per_atom": 8.0, "centre_eV": -1.78, "lower_mark_eV": -4.5, "upper_mark_eV": -0.6}, "Zn 3d": {"electrons_per_atom": 10.0, "centre_eV": -7.69, "lower_mark_eV": -8.4, "upper_mark_eV": -7.1}}, "states_at_the_fermi_level_per_eV_per_atom": 0.36, "mean_states_per_eV_per_atom_in_ranges_from_the_fermi_level": {"−1.5 to 0 eV": 0.44, "−0.3 to 0 eV": 0.38, "0 to 0.3 eV": 0.37, "0 to 1.5 eV": 0.26}, "shares_at_the_fermi_level_percent": {"Y 4d": 29, "Ru 4d": 15, "Zn 3d": 2, "the rest": 54}, "states_at_the_fermi_level_per_eV_per_atom_of_its_element": {"Y 4d": 0.98, "Ru 4d": 1.03, "Zn 3d": 0.01}}, "structure": {"cell": {"a": 8.873, "c": 12.902}, "sites": [["Y", "3a", 0, 0, 0], ["Y", "3a", 0, 0, 0.335], ["Ru", "3a", 0, 0, 0.5618], ["Zn", "3a", 0, 0, 0.762], ["Zn", "9b", 0.1637, 0.8363, 0.4923], ["Zn", "9b", 0.166, 0.834, 0.1432], ["Zn", "9b", 0.1725, 0.8275, 0.8427], ["Zn", "18c", 0.0465, 0.3794, 0.3244]], "relaxed_in": "r²SCAN", "starting_structure": "a calculated one from the Alexandria database"}, "ground_state": {"method": "r²SCAN", "program": "our DFT code", "energy_above_hull_meV_per_atom": 15, "magnetic_order": "none"}, "notes_on_the_results": {"notes": ["Within 1.5 eV of the Fermi level the density of states, per eV and atom and averaged over about 0.1 eV, is highest (0.53) at −1.45 eV. Within 1.5 eV of the Fermi level it is lowest (0.19) at +1.30 eV.", "The rest of the states lies in shells that aren't named, such as most elements' outer s, or in no orbital, as between the atoms. At the Fermi level it is so large that the named shells are a poor description. Most metals' empty p shells aren't projected on, so their neighbours' counts and shares take in part of that weight."]}, "run_times": {"this_property": ["Our DFT code, r²SCAN single point with density of states (19 atoms, 6×6×6 k-mesh, 10×10×10 k-mesh for the density of states): 72 s on 16 vCPUs (AMD EPYC)."]}}